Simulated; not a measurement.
{"formula": "CaNiGa4", "space_group": "Cmcm", "property": "orbital make-up of the electronic states", "method": {"name": "r²SCAN, with Löwdin's projections of the states", "program": "our DFT code", "known_error": "In our tests on 61 crystals, our DFT code and VASP agreed within 0.05 eV on a centre and 1 point on a share nine times in ten, but another choice of orbitals often changes a share by 10 to 60% of itself, and typically moves a centre by 0.1 eV, or by 0.3 for an early metal's d and 0.7 for a metal's p."}, "notes": ["Our DFT code projects the states on free atoms' orbitals, made orthogonal by Löwdin's method, and our own script averages over energy, so counts and shares are approximate.", "A shell's centre is the mean energy of the middle 80% of its filled states, over all its element's atoms, and its marks are the means around their 10% and 90% points. Its count includes its share of the bonds, so a formally empty shell has one too.", "Energies are from the Fermi level, and states are counted down to −12 eV, or −17 for Ga 4s and Ga 4p. A shell may have gaps between its marks, so its centre is a mean and needn't be a level. Weight in a distant band can pull a mark far out, and the centre too.", "Densities of states are of both spins, and are converged to about 5%, except beside narrow peaks and in dips. Those at the Fermi level are averaged over about 0.1 eV, so beside a steep edge they take in its tail.", "The rest of the states lies in shells that aren't named, such as most elements' outer s, or in no orbital, as between the atoms. Most metals' empty p shells aren't projected on, so their neighbours' counts and shares take in part of that weight.", "The empty d shell of Ca is projected on for the shares, and not for the counts.", "The d shell of Ca is wide enough to take in part of the neighbours' states, so its weight at the Fermi level can be too high."], "structure": {"cell": {"a": 4.073, "b": 15.355, "c": 6.578}, "sites": [["Ca", "4c", 0, 0.3785, 0.25], ["Ni", "4c", 0, 0.7234, 0.25], ["Ga", "4a", 0, 0, 0], ["Ga", "4c", 0, 0.5716, 0.25], ["Ga", "8f", 0, 0.1876, 0.0526]], "relaxed_in": "r²SCAN", "starting_structure": "a calculated one from the Open Quantum Materials Database"}, "values": {"filled_shells": {"Ni 3d": {"electrons_per_atom": 8.9, "centre_eV": -2.19, "lower_mark_eV": -3.4, "upper_mark_eV": -1.1}, "Ga 4s": {"electrons_per_atom": 1.2, "centre_eV": -6.21, "lower_mark_eV": -9.7, "upper_mark_eV": -2.1}, "Ga 4p": {"electrons_per_atom": 2.2, "centre_eV": -3.36, "lower_mark_eV": -8.1, "upper_mark_eV": -0.7}}, "states_at_the_fermi_level_per_eV_per_atom": 0.31, "mean_states_per_eV_per_atom_in_ranges_from_the_fermi_level": {"−1.5 to 0 eV": 0.51, "−0.3 to 0 eV": 0.34, "0 to 0.3 eV": 0.29, "0 to 1.5 eV": 0.29}, "shares_at_the_fermi_level_percent": {"Ga 4p": 52, "Ni 3d": 18, "Ca 3d": 14, "Ga 4s": 12, "the rest": 4}, "states_at_the_fermi_level_per_eV_per_atom_of_its_element": {"Ca 3d": 0.26, "Ni 3d": 0.34, "Ga 4s": 0.057, "Ga 4p": 0.24}}, "ground_state": {"method": "r²SCAN", "program": "our DFT code", "energy_above_hull_meV_per_atom": 42, "magnetic_order": "none"}, "notes_on_the_results": {"notes": ["Within 1.5 eV of the Fermi level the density of states, per eV and atom and averaged over about 0.1 eV, is highest (0.73) at −1.35 eV. Within 1.5 eV of the Fermi level it is lowest (0.25) at +0.65 eV."]}, "run_times": {"this_property": ["Our DFT code, r²SCAN single point with density of states, 2 runs (12 atoms, 486 k-points, 2,890-point k-mesh for the density of states): 53 to 61 s each on 16 vCPUs (AMD EPYC).", "Of these, the runs added for the analysis of the shells (methods run: r²SCAN) used 14 vCPU-minutes.", "Of these, the runs added for the analysis of the Fermi level (methods run: r²SCAN) used 16 vCPU-minutes.", "A calculation may also rest on runs that weren't added for it."]}}